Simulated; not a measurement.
{"formula": "BaGaSnH", "space_group": "P3m1", "property": "point defect", "of": {"defect": "La on Ba's site"}, "method": {"name": "HSE06 supercell at one k-point, with the atoms held where r²SCAN left them after a search in PBEsol, and corrected for its size", "program": "VASP 6.6.1, with our DFT code for the band gap and the permittivities, and pydefect 0.10.1 for the correction"}, "notes": ["Only the nearest neighbours are listed, so longer bonds may be left out.", "A shallow level's depth isn't the hybrid's own, since the model takes its mass and permittivity from the study in r²SCAN.", "The remaining notes are on the crystal's structure and ground state.", "With spin–orbit coupling a gap in r²SCAN is usually too narrow, so it needn't be nearer the real one than the gap without."], "caution": "Some of these results are doubtful; see the notes after them.", "structure": {"cell": {"a": 4.561, "c": 5.387}, "sites": [["Ba", "1a", 0, 0, 0], ["Ga", "1b", "1/3", "2/3", 0.4172], ["Sn", "1c", "2/3", "1/3", 0.5419], ["H", "1b", "1/3", "2/3", 0.0985]], "relaxed_in": "r²SCAN", "starting_structure": "a calculated one from the Materials Project"}, "values": {"host_band_gap_eV": 0.82, "stable_charges": [1, 0], "transition_levels": [{"charges": "+1/0", "above_valence_band_eV": 0.82, "below_conduction_band_eV": 0.0, "kind": "shallow donor"}]}, "ground_state": {"method": "r²SCAN", "program": "our DFT code", "energy_above_hull_meV_per_atom": 0, "magnetic_order": "none"}, "notes_on_the_results": {"notes": ["Charges from +1 to −1 were calculated, in a supercell of 48 atoms whose images lie 10.6 Å apart. There, at one mean-value k-point, away from Γ, VASP relaxed ten defect structures with PBEsol, and then, with r²SCAN, the best at each charge that the defect held. A relaxation stops, often at its first step in the second functional, once it is predicted to gain under 4 meV more in the first or 8 meV in the second, and that gain is counted. One that runs out of steps may have up to 50 meV left. The size correction (after Kumagai and Oba) uses a static permittivity of 16 to 22 by axis. Across a direct gap of only 0.55 eV that permittivity may be too large, and so the correction too small.", "VASP then ran HSE06 on two of the defect's structures and on the perfect cell, with the atoms held. Those are the states that were stable in r²SCAN or might become so, with any other spin that lay lowest in PBEsol but that neither of the two could hold, and the hybrid hasn't tested any other charge. The valence-band top is the perfect cell's highest level, moved by r²SCAN's step from its k-point to the true top, and the gap of 0.8 eV is HSE06's by our DFT code. These values leave out spin–orbit coupling, which narrows the ground state's gap by 0.13 eV.", "As the Fermi level rises through the gap, the defect's charge goes from +1 to 0. (+1/0) is shallow: no deeper state of its electron was found, and a hydrogen-like model with a calculated band mass of 0.074 free-electron masses binds it by under 0.01 eV. No negative state was found to be stable in the gap.", "Counting from the valence-band top, the study from r²SCAN's energies, in the same gap, has (+1/0) shallow, under 0.01 eV from the conduction-band bottom by a hydrogen-like model.", "At a charge of +1, it has 3 H at 2.44 Å and 3 Sn at 3.62 Å, where Ba had 3 H at 2.69 Å and 3 Sn at 3.61 Å.", "In HSE06 some of the charge is in a band at a charge of 0, so that state is left out.", "Where La has a partly filled d or f shell, its levels are less sure, since its structures and spins come from semilocal functionals, and a hybrid too can misplace such a shell. At a charge of −1 the extra electrons spread widely from each of the search's usual starting structures that settled in PBEsol, whose conduction band lies too low. So four distorted starting structures were relaxed again at a k-point where that band lies 0.10 eV higher. None gave a settled structure with those electrons localised in the gap. A DX centre isn't ruled out.", "These further numbers aren't settled. A state at a charge of 0 isn't counted, since some of the charge is in a band. If it is counted, then by HSE06's own states, at +1 and 0, (+1/0) lies 0.22 eV inside the conduction band. The energy of so spread an electron depends on the cell. At its one k-point, the perfect crystal's lowest empty level lies 0.54 eV above the conduction-band bottom, and the electron gains up to 0.11 eV by exchange with itself.", "The remaining notes are on the crystal's structure and ground state.", "At its size, the gap in r²SCAN is typically 20 to 40% too narrow, by our tests, and can be under half the real one."], "on_the_method": {"known_error": "Twenty donors' levels were 0.13 eV from measured ones on average, but the eight deeper than 0.1 eV were 0.3 off and the worst 1.2."}}, "run_times": {"this_property": ["Our DFT code, r²SCAN single point (4 atoms, 5×5×5 k-mesh): 6 s on 4 vCPUs (Intel Xeon).", "Our DFT code, HSE06 single point (4 atoms, 144 k-points): 18 s on 16 vCPUs (Intel Xeon).", "Our DFT code, r²SCAN single point with band energies (4 atoms, 243 k-points, bands at 4 k-points): 8 s on 4 vCPUs (Intel Xeon).", "Our DFT code, r²SCAN DFPT Γ-point phonons, permittivity and Born charges with their ground state (4 atoms, 448 k-points, 1,183-point k-mesh for the density and further k-points of its own for the field's response): 34 s on 16 vCPUs (AMD EPYC).", "pydefect, finite-size charge corrections, 10 runs: 2 to 4 s each on 4 vCPUs (Intel Xeon), summing to 25 s.", "Its runs, timed or not, include those on the perfect crystal, and the semilocal search for the defect's structures."]}}